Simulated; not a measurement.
{"formula": "SrCaS2", "space_group": "P4/nmm", "property": "large polarons", "method": {"name": "r²SCAN+rVV10, by Fröhlich's model and Feynman's solution of it, from the band masses, the Born charges and the vibrations at Γ, with the response to a field in r²SCAN", "program": "dft", "known_error": "In our tests on six simple semiconductors and halides, the electrons' coupling lay within 20% of the value that follows from measurements in five (listed by Devreese, arXiv:cond-mat/0004497) and was half of it in CuCl (whose measured phonon we took from memory), and holes, edges of d or f bands and compounds of Pb, Bi or Po weren't tested."}, "notes": ["Masses are in electron masses, at the polar phonons' energy from each band edge, and α is the Fröhlich coupling. The model leaves out short-range forces, which can trap a carrier whatever its α.", "The remaining notes are on the crystal's structure and ground state.", "The gap in r²SCAN+rVV10 is typically 20 to 30% too narrow, by our tests."], "caution": "The crystal's structure or ground state is in some doubt; see the notes after the results.", "values": {"electron_frohlich_coupling": null, "electron_polaron_binding_meV": null, "electron_polaron_mass_m_e": null, "hole_frohlich_coupling": 2.27, "hole_polaron_binding_meV": 91, "hole_polaron_mass_m_e": 1.3, "mean_longitudinal_polar_phonon_meV": 39}, "structure": {"origin_choice": 2, "cell": {"a": 4.149, "c": 11.676}, "sites": [["Sr", "2c", 0.25, 0.25, 0.1288], ["Ca", "2c", 0.25, 0.25, 0.6211], ["S", "2c", 0.25, 0.25, 0.3813], ["S", "2c", 0.25, 0.25, 0.8683]], "relaxed_in": "r²SCAN+rVV10", "starting_structure": "a calculated one from the Open Quantum Materials Database"}, "ground_state": {"method": "r²SCAN+rVV10", "program": "dft", "energy_above_hull_meV_per_atom": 23, "magnetic_order": "none"}, "notes_on_the_results": {"notes": ["ε∞ is 4.44 and ε₀ is 11.0, and 1/ε∞ − 1/ε₀, as a mean over directions, is 0.134. The longitudinal polar modes that screen most lie between 33 and 42 meV.", "Electrons, at Γ: the conductivity mass is 0.42, and α uses ⟨√m⟩² = 0.46. Summed over the polar modes, α is 1.71, and with a mean phonon of 39 meV the length √(ħ/2mω) is 14.6 Å. The polaron is bound by 67.7 meV, and its mass is 0.60. With the band's anisotropy, the coupling is taken to add to the polaron's mass as α = 1.93 would in a round band. By direction and band, the masses run from about 0.31 to 1.3 or more, so one mass stands for them only roughly. None of these numbers for the electrons counts as a value, since in r²SCAN+rVV10 another valley at M, or a flat stretch of the band, lies within 0.05 eV of their edge, and the model leaves that out.", "Holes, at Γ: the conductivity mass is 0.84, and α uses ⟨√m⟩² = 0.81, over 3 bands. Summed over the polar modes, α is 2.27, and with a mean phonon of 39 meV the length √(ħ/2mω) is 11.0 Å. The polaron is bound by 90.9 meV, and its mass is 1.3. The bands' mixing, which is left out, would make the polaron heavier. By direction and band, the masses run from about 0.25 to 1.5 or more, so one mass stands for them only roughly.", "The remaining notes are on the crystal's structure and ground state.", "Another structure of this formula, one from Alexandria in space group R-3m, lies 10 meV per atom below the crystal."]}, "run_times": {"this_property": ["r²SCAN+rVV10 finite-difference Γ-point phonons with their ground state (8 atoms, 100 k-points): 33 s on 16 vCPUs (Intel Xeon).", "r²SCAN DFPT permittivity and Born charges with their ground state (8 atoms, 100 k-points, further k-points of its own for the field's response): 10 s on 16 vCPUs (Intel Xeon).", "r²SCAN+rVV10 single point with band energies, 3 runs (8 atoms, 50 k-points): from 8 s (bands at 3 k-points) to 17 s (bands at 49 k-points) on 4 vCPUs (Intel Xeon), summing to 33 s.", "Together these used 14 vCPU-minutes."]}}